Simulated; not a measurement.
{"material": "amorphous SiO₂/largely crystalline HfO₂ with an oxide layer of 50% Ac and 50% Ce, at 3.6×10¹⁴ cations/cm²", "family": "thinner and thicker dipole layers between amorphous silica and largely crystalline hafnia", "design": {"dopant": "Ce", "codopant": "Ac", "share": 50, "cations": 4}, "added_cations_1e14_per_cm2": {"Ac": 1.81, "Ce": 1.81}, "method": "Learned potentials made this structure. NEP89 quenched the two films, and PET-MAD relaxed them, and then, with every mass set to 25 u, melted the middle of the stack at 5000 K, held it at 3200 K for 4.5 ps, cooled it to 1400 K in 9 ps and then to 100 K, and relaxed it. r²SCAN at 500 eV (PAW, Γ point, dipole correction) then relaxed it for up to 12 steps, towards 0.12 eV/Å. Atoms tagged 0 stayed where the potentials put them, and those tagged 2 moved as one body. The undoped stacks' and crystalline oxides' values were calculated beforehand in the DFT code, with the same PAW files. A threshold shift is the vacuum step of a blank, which is the same stack with a layer of HfO₂, less this stack's. The blank's layer has as many cations as this one. What HSE06 adds to the blank is taken from a blank with eight. No cell was tested for whether bonds still join the silica to the hafnia.", "check_against_measurements": "At this dose the method failed its check. With La, Al and Y, mean shifts from the blank were 0.165 V off, where predicting no shift gives 0.166, though the three came out in the measured order. From the stack with no layer, which wasn't the check's zero, they were 0.05 V off. The measured values were interpolated or scaled from other doses, and the other elements and quantities are unchecked at this one. No measured shift was compared for Ac. No measured shift was compared for Ce.", "limits": "There is no silicon channel, gate metal or fixed charge, and the layer was put at the interface by hand. The potentials have no explicit long-range electrostatics. PET-MAD's energies favour large dipoles more than r²SCAN's do, so it probably exaggerates differences between layers. The slab's free faces can set its gap. The melt's height is fixed by an assumed volume for each oxide, which the added thickness mostly repeats.", "note": "This is one small glass. Its step scatters from glass to glass by 0.6 to 1.2 V, depending on the layer, so only the mean of many is a prediction. A state's shares are as the DFT code divides it among the atoms, and another division would give other shares.", "zero_of_the_shifts": "The blank only adds HfO₂ to HfO₂, which should shift nothing, yet its vacuum step lies 0.21 ± 0.05 V from that of the stack with no layer, for an unknown cause. So the zero of these shifts is unsure by about that much, and those from the blank were mostly more negative than the measured ones.", "threshold_shift_of_all_cells_V": {"mean": -0.385, "standard_error": 0.079, "cells": 124, "mean_from_the_stack_with_no_layer": -0.179}, "r2SCAN": {"vacuum_step_hafnia_less_silica_eV": -1.049, "slab_gap_eV": 1.086, "highest_filled_state_shares": {"Si": 0.0, "O": 0.95, "Hf": 0.05, "Ac": 0.0, "Ce": 0.0}, "lowest_empty_state_shares": {"Si": 0.0, "O": 0.03, "Hf": 0.0, "Ac": 0.0, "Ce": 0.96}, "threshold_shift_V": -0.103, "largest_force_left_eV_per_angstrom": 0.095, "dopants": {"Ac": {"effective_coordination_number": 5.35, "oxygen_bond_angstrom": 2.529, "share_of_its_oxygens_on_Si": 0.89, "share_of_its_oxygens_on_Hf": 0.33}, "Ce": {"effective_coordination_number": 4.68, "oxygen_bond_angstrom": 2.224, "share_of_its_oxygens_on_Si": 0.4, "share_of_its_oxygens_on_Hf": 0.7}}, "Si_O_Si_bridges": 37, "oxygens_on_one_Si": 24, "O_O_bonds": 0}, "structure_from_the_learned_potentials": {"cell_angstrom": [10.5, 10.5, 28.0], "elements": "Si O O O O Si O Si O O O O O O O O Si O O O O Si Si O Si Si Si Si O O O O O O O O O Si O O O Si Si O O O Si O Si Si Si Si O O Si O O O O O O O Si Si O O Si Si O Si O O Hf O O O Hf O O Hf O Hf Hf Hf O O O Hf Hf Hf O O O O O O O O O O O Hf O Hf Hf O O O Hf Hf O Hf O Hf O O O O O Hf Hf O O O O O Hf O O O O Hf Hf O Hf O O O O O O O Hf Hf O O Ac O O Ce O Ac Ce O O", "tags": "11111001100110100000000001110111011111111100100110011011011010110000000121211111112121121212121212212222112111111121222221222111221221112222122211111111111", "positions_angstrom": [[4.665, 7.161, 16.205], [9.593, 1.564, 11.909], [9.551, 4.53, 17.249], [5.424, 9.566, 13.754], [1.618, 10.087, 9.716], [8.188, 0.898, 6.738], [1.486, 5.811, 5.09], [2.546, 10.392, 11.021], [6.711, 5.335, 11.917], [5.612, 6.841, 7.086], [10.018, 4.666, 8.349], [7.706, 3.724, 10.515], [1.7, 4.153, 17.581], [2.063, 1.444, 7.709], [8.829, 9.002, 10.257], [3.98, 1.221, 5.761], [5.26, 0.381, 6.332], [0.76, 6.857, 7.405], [5.217, 0.581, 7.932], [10.128, 4.132, 5.842], [8.543, 2.496, 7.065], [6.962, 6.324, 7.884], [1.515, 7.2, 5.999], [6.756, 0.891, 5.926], [4.861, 9.972, 9.04], [4.012, 4.192, 12.502], [0.407, 2.078, 11.102], [6.873, 10.041, 14.257], [9.312, 0.175, 5.764], [1.76, 1.254, 11.551], [8.902, 6.341, 10.756], [2.83, 3.217, 12.971], [3.102, 7.544, 6.212], [6.128, 6.263, 15.819], [4.035, 0.06, 10.305], [2.79, 9.352, 12.249], [6.265, 9.407, 9.659], [1.892, 2.55, 18.027], [7.237, 7.953, 12.081], [0.129, 1.722, 9.507], [6.598, 5.722, 9.334], [8.479, 1.655, 13.059], [1.259, 4.335, 5.803], [4.125, 8.691, 8.347], [1.378, 5.843, 9.738], [7.865, 5.227, 7.019], [2.407, 1.551, 6.079], [1.811, 1.295, 14.591], [8.688, 7.903, 11.46], [0.943, 5.465, 8.226], [9.067, 4.085, 7.098], [7.758, 9.16, 9.045], [7.68, 0.259, 13.049], [0.387, 9.993, 7.628], [2.354, 2.837, 14.489], [7.932, 8.937, 14.937], [1.448, 0.438, 5.383], [0.518, 3.667, 11.411], [7.336, 2.809, 12.928], [7.754, 7.709, 8.317], [1.087, 3.766, 14.842], [8.077, 10.421, 8.084], [7.628, 5.37, 10.532], [6.634, 3.667, 11.791], [0.643, 8.482, 5.446], [5.111, 9.277, 6.007], [0.287, 9.986, 6.005], [4.492, 8.036, 6.89], [2.027, 2.975, 5.345], [0.948, 0.635, 8.63], [1.867, 4.512, 7.306], [5.069, 3.344, 11.547], [8.497, 9.71, 21.372], [8.909, 6.073, 19.184], [4.616, 9.704, 22.858], [5.276, 2.941, 17.546], [10.058, 0.794, 18.795], [7.172, 3.91, 15.944], [9.174, 1.897, 14.489], [4.555, 4.672, 18.718], [6.65, 0.477, 15.594], [2.44, 8.018, 18.641], [0.662, 0.949, 22.469], [10.478, 0.867, 15.496], [7.382, 0.962, 21.089], [5.536, 8.494, 16.754], [8.725, 9.666, 19.213], [5.914, 0.956, 22.483], [7.784, 5.777, 17.036], [3.254, 6.195, 21.378], [3.482, 9.718, 19.241], [1.807, 9.697, 22.896], [6.232, 0.44, 18.203], [4.616, 6.198, 22.86], [0.21, 7.275, 16.655], [1.809, 6.194, 22.897], [0.792, 9.37, 18.627], [7.062, 6.21, 22.91], [1.811, 2.695, 22.896], [0.932, 6.548, 19.021], [4.666, 4.454, 20.895], [0.664, 7.947, 22.473], [4.662, 0.952, 20.897], [0.663, 4.447, 22.472], [5.204, 4.289, 15.654], [8.17, 7.771, 17.371], [4.619, 2.706, 22.852], [3.493, 6.297, 19.287], [0.374, 5.355, 15.825], [9.809, 7.892, 18.635], [0.575, 1.75, 17.164], [4.388, 0.986, 18.739], [4.111, 7.385, 14.654], [0.126, 4.695, 18.971], [9.909, 0.961, 20.885], [3.411, 2.858, 19.257], [9.914, 7.955, 20.89], [4.666, 7.946, 20.9], [9.866, 9.71, 22.843], [5.913, 4.457, 22.485], [8.5, 6.21, 21.378], [0.822, 6.45, 14.102], [7.384, 7.958, 21.092], [7.062, 2.708, 22.905], [7.059, 9.708, 22.902], [8.984, 0.402, 16.978], [9.796, 7.834, 14.639], [4.12, 5.579, 16.829], [2.136, 0.947, 21.081], [9.868, 6.205, 22.851], [6.418, 5.156, 18.388], [8.498, 2.711, 21.374], [3.252, 9.698, 21.379], [8.632, 2.333, 19.083], [7.191, 9.512, 17.052], [2.888, 1.319, 17.485], [9.911, 4.458, 20.889], [2.14, 7.945, 21.088], [7.384, 4.464, 21.094], [2.136, 4.446, 21.083], [0.835, 2.588, 19.328], [9.87, 2.706, 22.845], [5.915, 7.954, 22.487], [3.252, 2.698, 21.374], [3.669, 3.004, 15.386], [0.443, 9.504, 15.0], [3.078, 9.618, 14.756], [9.863, 7.926, 12.558], [4.944, 4.725, 13.719], [7.382, 2.29, 17.278], [3.332, 5.523, 11.859], [5.052, 7.455, 12.474], [1.025, 5.67, 11.823], [9.006, 6.018, 15.225], [3.182, 7.945, 16.855]]}, "structure_after_r2SCAN": {"cell_angstrom": [10.5, 10.5, 28.0], "elements": "Si O O O O Si O Si O O O O O O O O Si O O O O Si Si O Si Si Si Si O O O O O O O O O Si O O O Si Si O O O Si O Si Si Si Si O O Si O O O O O O O Si Si O O Si Si O Si O O Hf O O O Hf O O Hf O Hf Hf Hf O O O Hf Hf Hf O O O O O O O O O O O Hf O Hf Hf O O O Hf Hf O Hf O Hf O O O O O Hf Hf O O O O O Hf O O O O Hf Hf O Hf O O O O O O O Hf Hf O O Ac O O Ce O Ac Ce O O", "tags": "11111001100110100000000001110111011111111100100110011011011010110000000121211111112121121212121212212222112111111121222221222111221221112222122211111111111", "positions_angstrom": [[4.742, 6.862, 16.045], [9.572, 1.467, 11.841], [9.634, 4.202, 17.047], [5.467, 9.328, 13.632], [1.622, 10.049, 9.667], [8.188, 0.898, 6.738], [1.486, 5.811, 5.09], [2.533, 10.326, 10.988], [6.843, 5.174, 11.871], [5.612, 6.841, 7.086], [10.018, 4.666, 8.349], [7.775, 3.622, 10.37], [1.791, 3.795, 17.408], [2.063, 1.444, 7.709], [8.87, 8.956, 10.231], [3.98, 1.221, 5.761], [5.26, 0.381, 6.332], [0.76, 6.857, 7.405], [5.217, 0.581, 7.932], [10.128, 4.132, 5.842], [8.543, 2.496, 7.065], [6.962, 6.324, 7.884], [1.515, 7.2, 5.999], [6.756, 0.891, 5.926], [4.861, 9.972, 9.04], [4.059, 3.982, 12.324], [0.387, 2.014, 11.073], [6.916, 9.784, 14.13], [9.312, 0.175, 5.764], [1.702, 1.155, 11.518], [8.982, 6.246, 10.645], [2.981, 2.899, 12.792], [3.102, 7.544, 6.212], [6.216, 5.973, 15.67], [4.02, 0.068, 10.284], [2.778, 9.233, 12.159], [6.27, 9.405, 9.659], [1.999, 2.189, 17.84], [7.308, 7.795, 12.001], [0.107, 1.715, 9.472], [6.623, 5.71, 9.338], [8.457, 1.484, 12.984], [1.259, 4.335, 5.803], [4.125, 8.691, 8.347], [1.421, 5.83, 9.718], [7.865, 5.227, 7.019], [2.407, 1.551, 6.079], [1.829, 1.063, 14.421], [8.75, 7.791, 11.375], [0.943, 5.465, 8.226], [9.067, 4.085, 7.098], [7.766, 9.158, 9.049], [7.728, 0.052, 12.956], [0.387, 9.993, 7.628], [2.449, 2.572, 14.298], [7.982, 8.677, 14.797], [1.448, 0.438, 5.383], [0.519, 3.594, 11.399], [7.293, 2.598, 12.779], [7.754, 7.709, 8.317], [1.214, 3.559, 14.612], [8.077, 10.421, 8.084], [7.71, 5.266, 10.463], [6.688, 3.523, 11.636], [0.643, 8.482, 5.446], [5.111, 9.277, 6.007], [0.287, 9.986, 6.005], [4.492, 8.036, 6.89], [2.027, 2.975, 5.345], [0.948, 0.635, 8.63], [1.867, 4.512, 7.306], [5.131, 3.263, 11.29], [8.587, 9.353, 21.18], [8.983, 5.724, 18.982], [4.706, 9.346, 22.666], [5.377, 2.615, 17.359], [10.15, 0.455, 18.607], [7.253, 3.607, 15.759], [9.151, 1.707, 14.423], [4.632, 4.328, 18.522], [6.711, 0.197, 15.49], [2.523, 7.66, 18.49], [0.752, 0.591, 22.276], [10.518, 0.608, 15.307], [7.472, 0.604, 20.896], [5.613, 8.198, 16.616], [8.782, 9.314, 19.006], [6.003, 0.599, 22.29], [7.854, 5.455, 16.861], [3.344, 5.837, 21.185], [3.569, 9.366, 19.056], [1.897, 9.339, 22.704], [6.334, 0.128, 18.078], [4.706, 5.84, 22.667], [0.28, 6.972, 16.476], [1.898, 5.836, 22.704], [0.865, 9.03, 18.454], [7.151, 5.852, 22.718], [1.901, 2.338, 22.703], [1.005, 6.177, 18.818], [4.756, 4.096, 20.702], [0.754, 7.59, 22.281], [4.752, 0.594, 20.704], [0.753, 4.089, 22.28], [5.288, 4.002, 15.454], [8.278, 7.448, 17.156], [4.709, 2.348, 22.659], [3.571, 5.946, 19.103], [0.425, 5.06, 15.648], [9.894, 7.546, 18.452], [0.664, 1.414, 16.98], [4.473, 0.62, 18.566], [4.186, 7.113, 14.508], [0.202, 4.321, 18.778], [9.999, 0.603, 20.693], [3.489, 2.491, 19.055], [10.003, 7.598, 20.697], [4.756, 7.589, 20.708], [9.956, 9.353, 22.651], [6.003, 4.099, 22.292], [8.589, 5.852, 21.185], [0.89, 6.221, 13.941], [7.474, 7.601, 20.9], [7.152, 2.35, 22.712], [7.149, 9.35, 22.709], [9.052, 0.109, 16.809], [9.809, 7.598, 14.563], [4.206, 5.266, 16.652], [2.225, 0.589, 20.888], [9.957, 5.847, 22.658], [6.486, 4.83, 18.206], [8.587, 2.353, 21.181], [3.342, 9.34, 21.187], [8.732, 2.019, 18.891], [7.276, 9.194, 16.939], [2.984, 0.949, 17.278], [10.001, 4.101, 20.696], [2.23, 7.588, 20.895], [7.474, 4.106, 20.901], [2.226, 4.088, 20.89], [0.944, 2.204, 19.147], [9.96, 2.349, 22.653], [6.005, 7.596, 22.294], [3.342, 2.341, 21.182], [3.75, 2.719, 15.222], [0.472, 9.246, 14.883], [3.155, 9.384, 14.697], [9.936, 7.751, 12.47], [5.005, 4.487, 13.543], [7.46, 1.958, 17.07], [3.303, 5.312, 11.773], [5.092, 7.239, 12.321], [1.024, 5.614, 11.799], [9.083, 5.716, 15.028], [3.268, 7.612, 16.716]]}, "run_times": ["melt and quench of 2 cells with the learned potential PET-MAD, 64 runs (155 atoms): 1,849 to 4,348 s each on 4 vCPUs (AMD EPYC, Intel Xeon).", "r²SCAN relaxation, 128 runs (155 atoms): 403 to 8,822 s each on 16 vCPUs (AMD EPYC, Intel Xeon).", "HSE06 single point, 4 runs (155 atoms): 722 to 1,228 s each on 16 vCPUs (AMD EPYC, Intel Xeon)."]}